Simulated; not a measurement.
{"formula": "SiSe2", "space_group": "Ibam", "property": "point defect", "of": {"defect": "P on Si's site"}, "method": {"name": "HSE06 supercell at one k-point, with the atoms relaxed from where r²SCAN+rVV10 left them after a search in PBEsol, and corrected for its size, with r²SCAN+rVV10's changes of energy in a larger supercell of 96 atoms", "program": "VASP 6.6.1, with our DFT code for the band gap and the permittivities, and pydefect 0.10.1 for the correction", "known_error": "Twenty donors' levels were 0.13 eV from measured ones on average, but the eight deeper than 0.1 eV were 0.3 off and the worst 1.2; those tests had no larger supercell and no relaxation in the hybrid."}, "notes": ["Charges from +1 to −1 were calculated, in a supercell of 48 atoms whose images lie 11.7 Å apart. There, at one mean-value k-point, away from Γ, VASP relaxed eight defect structures with PBEsol, and then, with r²SCAN+rVV10, the best at each charge that the defect held. A relaxation stops, often at its first step in the second functional, once it is predicted to gain under 4 meV more in the first or 8 meV in the second, and that gain is counted. One that runs out of steps may have up to 50 meV left. The size correction (after Kumagai and Oba) uses a static permittivity of 4.3 to 9.2 by axis.", "Only the nearest neighbours are listed, so longer bonds may be left out.", "The remaining notes are on the crystal's structure and ground state.", "A real form can lie above another if it is made at high pressure or temperature. DFT can also misrank two forms, as r²SCAN puts rutile above anatase, and hcp Co above bcc.", "The gap in r²SCAN+rVV10 is typically 20 to 30% too narrow, by our tests."], "caution": "Some of these results are doubtful; see the notes after them.", "values": {"host_band_gap_eV": 2.7, "stable_charges": [1, 0, -1], "transition_levels": [{"charges": "+1/0", "above_valence_band_eV": 1.49, "below_conduction_band_eV": 1.21}, {"charges": "0/-1", "above_valence_band_eV": 1.63, "below_conduction_band_eV": 1.07}], "capture_of_a_carrier": {"charge_before": 0, "captures": "hole", "zero_phonon_line_eV": 1.49, "relaxation_energy_eV": 0.46, "mean_phonon_energy_meV": 29, "huang_rhys_factor": 15.6, "classical_barrier_to_nonradiative_capture_eV": 0.58, "emission_peak_if_radiative_eV": 1.03, "emission_width_at_300_K_eV": 0.38}}, "structure": {"cell": {"a": 5.999, "b": 9.57, "c": 5.849}, "sites": [["Si", "4a", 0, 0, 0.25], ["Se", "8j", 0.2146, 0.1244, 0]], "relaxed_in": "r²SCAN+rVV10", "starting_structure": "a measured one from the Crystallography Open Database"}, "ground_state": {"method": "r²SCAN+rVV10", "program": "our DFT code", "energy_above_hull_meV_per_atom": 15, "magnetic_order": "none"}, "notes_on_the_results": {"notes": ["VASP then relaxed the perfect cell and three of the defect's structures in HSE06, on the same lattice but without dispersion forces. The perfect cell's atoms moved by up to 0.02 Å, which gained 0.06 eV, and the defect's structures were given the same moves beforehand. The valence-band top is the perfect cell's highest level, moved by r²SCAN's step from its k-point to the true top. The gap of 2.70 eV is HSE06's by our DFT code on r²SCAN's structure, plus the 0.08 eV by which relaxing widened it at the cell's k-point.", "With r²SCAN+rVV10, VASP also relaxed the states that are stable or nearly so in a larger supercell, of 96 atoms whose images lie 15.1 Å apart, and corrected them likewise. That changed their energies by −0.05 eV at +1, −0.01 eV at 0 and −0.21 eV at −1. HSE06 wasn't run in that cell, and its energies at those charges are given the same changes. A still larger cell might move a level by up to as much again, either way.", "As the Fermi level rises through the gap, the defect's charge goes from +1 to 0, then −1. (+1/0) lies 1.49 eV above the valence-band top and 1.21 eV below the conduction-band bottom. (0/−1) lies 1.63 eV above the valence-band top and 1.07 eV below the conduction-band bottom.", "Counting from the valence-band top, the study from r²SCAN+rVV10's energies, in HSE06's gap of 2.62 eV on r²SCAN's structure, has (+1/0) at 1.28 eV; (0/−1) at 1.61 eV.", "At a charge of +1, it has 4 Se at 2.22 Å, where Si had 4 Se at 2.27 Å. At a charge of 0, with one unpaired electron and 91% of the atoms' spin on four Se and one P, it has 4 Se at 2.33 Å, where Si had 4 Se at 2.27 Å. At a charge of −1, it has 3 Se at 2.28 to 2.41 Å, where Si had 4 Se at 2.27 Å (of which 1 Se is now 2.82 Å away), and lies 0.6 Å off the site, and 2 Se atoms have moved 0.6 to 0.8 Å off their sites.", "The defect's own relaxation in HSE06 gained 0.00 eV at +1, 0.00 eV at 0 and 0.02 eV at −1.", "At a charge of 0 the defect can capture a hole from the valence-band top, which frees 1.49 eV. The atoms then move, by 2.4 amu^½ Å in mass-weighted distance, and give 0.46 eV to phonons, so the emission peaks at 1.03 eV. Of that relaxation, 0.06 eV is the correction for the cell's size, mostly for the ions' polarisation beyond it. The motion and its forces are only those within the cell. By the forces that set off that motion, the phonons' mean energy is 29 meV, and so the Huang–Rhys factor is 16. That makes the band 0.27 eV wide at half its height in the cold, and 0.38 eV at 300 K. The two states' parabolas cross 0.58 eV up, which is the classical barrier to capture without light. Any error in HSE06's gap passes into these energies. Stiff modes rule the phonons' mean energy, so the Huang–Rhys factor is a lower bound. In our one test, HSE06 put the emission of C in GaN 0.6 eV too low.", "The charge 0 is stable by only 0.07 eV, which is within this method's error, so it may not be stable at all. HSE06 often makes so wide a gap too narrow, by a few tenths of an eV or, in the widest, by over 2 eV, so levels may lie further from one edge or both than is given, and one just inside the true gap may be missed.", "The remaining notes are on the crystal's structure and ground state.", "The crystal lies 15 meV per atom above another structure of this formula, one built by analogy with a form of SiS₂, in space group P2_1/c, whose strongest bonds, judged by their lengths, form layers."]}, "run_times": {"this_property": ["Our DFT code, r²SCAN single point, 2 runs (6 atoms): 4 s (72 k-points) and 8 s (245 k-points) on 4 vCPUs (Intel Xeon 6975P-C).", "Our DFT code, r²SCAN single point with band energies, 3 runs (6 atoms): from 4 s (5×5×5 k-mesh, bands at 4 k-points) to 15 s (72 k-points, bands at 78 k-points) on 4 vCPUs, summing to 25 s.", "Our DFT code, HSE06 single point with band energies (6 atoms, 4×4×4 k-mesh, bands at 2 k-points): 30 s on 16 vCPUs (Intel Xeon).", "Our DFT code, r²SCAN DFPT Γ-point phonons, permittivity and Born charges with their ground state (6 atoms, 5×5×5 k-mesh, further k-points of its own for the field's response): 60 s on 4 vCPUs (Intel Xeon Platinum 8488C).", "pydefect, finite-size charge corrections, 14 runs: 2 to 3 s each on 4 vCPUs, summing to 31 s.", "Its runs, timed or not, include those on the perfect crystal, and the semilocal search for the defect's structures."]}}